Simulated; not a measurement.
{"title": "A matched pair for the selective deposition of Ru: Ru(EtCp)₂, with Si(nPr)(OMe)₃ as the inhibitor, on Ru(0001) and on Si₃N₄", "precursor": "Ru(EtCp)₂ [bis(ethylcyclopentadienyl)ruthenium]", "inhibitor": "Si(nPr)(OMe)₃ [trimethoxy(propyl)silane]", "co-reactant": "H₂ [hydrogen]", "series": ["Selective deposition: Ru(EtCp)₂ [bis(ethylcyclopentadienyl)ruthenium], after each inhibitor, on two surfaces. The first is bare Ru(0001), and the second is amorphous Si₃N₄ with 4.3 NH₂ and 4.3 NH per nm²", "Selective deposition: Ru(EtCp)₂ [bis(ethylcyclopentadienyl)ruthenium], after Si(nPr)(OMe)₃ [trimethoxy(propyl)silane], on two surfaces. The first is bare Ru(0001), and the second is each member in turn"], "method": "Plane-wave PAW DFT, on periodic slabs. Learned potentials quenched any glass and proposed the poses and paths, and r²SCAN+rVV10 refined the lowest, so it gives the structures, bond lengths and charges. The other functionals' energies are single points on those structures, with hybrids only where the slab has a gap. A lower pose or path may exist, and only a few sorts of first reaction were searched. On a layer those were up to three sorts at what is left of the surface, and one attack on the inhibitor.", "known_errors": "Such calculations failed our test of whether they predict a measured selectivity. A kinetic rule, which we fixed beforehand, turned their energies into a call of growth on one surface, on the other, or with no selectivity. It was right for 22 of 50 published cases (44%), where always saying “no selectivity” is right for 25. Of the 25 selective cases it got 6 and had 3 backwards, and it called 9 of the other 25 selective. Where all the functionals agreed it was right for 19 of 38. On 24 further cases it got 11, as does that same guess. This tests the slabs, the energies and that rule together, and says nothing of any one energy's accuracy. The simpler comparisons of rates that are given here weren't tested themselves, and neither they nor the methods' agreement should be read as a forecast of whether or where a film grows. Each surface is one small, ideal patch, which is taken to stay as it is. A rate is that of the most reactive site that was found, however scarce, so a face with few such sites can seem as reactive as one with many. Steps, grain boundaries, dirt, later reactions, the precursor's decomposition in the gas and the growth of nuclei are left out, so a ratio of first steps' rates isn't a film's selectivity. This method's transition states missed our check against measurements: r²SCAN+rVV10 put 18 of 19, mostly of small molecules on silicon and metals, lower against the gas than experiments do, and was off by 0.38 eV on average (76% of their mean size, or 3.7 decades in a rate at 250 °C), and rev-vdW-DF2 by 0.30 eV (59%). A second check judged r²SCAN+rVV10's mean errors by pass marks that we fixed beforehand. Its measurements are mostly of small molecules, and its desorptions mostly of weakly bound ones, near 200 K. The 55 free-energy barriers to desorption from metals were 22% off, mostly too high, which passes, but is no better than guessing one value for all (rev-vdW-DF2 was 30% off, mostly too low, and misses). Without Au and Ag r²SCAN+rVV10's error is 32%, which would miss. The 31 on bare oxides and graphite were 18% off, which passes (rev-vdW-DF2 was 29% off, and misses). The 20 prefactors of desorption were 1.5 decades off, mostly too high, which only just passes, but is no better than guessing one value for all. The 16 free-energy barriers to a first reaction on metals were 26% off, mostly too low, which misses (rev-vdW-DF2 was 26% off, mostly too low, and misses). The 14 free-energy barriers to a layer's decomposition on metals were 51% off, mostly too high, which misses, and is no better than guessing one value for all (rev-vdW-DF2 was 50% off, and misses). The worst was four times too high, in a perfect layer that left its fragments no free site, and 3 more layers gave no value. The 10 chances that a precursor reacts at a collision were 4.2 decades off, too high in 8, which misses, and is no better than guessing one value for all (rev-vdW-DF2 was 4.0 decades off, too high in 8, and misses). About half of those references are our estimates from the dose that saturates a face, whereas the calculation is for its best site. The 12 chances that H₂ or CH₄ reacts at a collision with a metal were 1.6 decades off, too high in 12, which passes (rev-vdW-DF2 was 1.0 decades off, too high in 10, and passes). The 43 full layers' densities were 27% off, which misses. On metals the outcome was right for 42 of 43 molecules that react on heating, and 18 of 27 that leave whole, which misses. Another 5 of its slowest cases hadn't ended. No rate was checked for a precursor of Mo, Ru or Hf, on a native oxide, or for any precursor on a layer. The Si₃N₄ slab isn't in its lowest form. The values here count from the slab as it was prepared, unless they say otherwise.", "definitions": "Energies are electronic ones, in eV, with no zero-point term. A binding energy, a top and a reaction energy count from the surface and the molecule apart, and are negative where they lie lower. A reaction's top is its highest saddle, or what stands in for one, and its products may lie higher still. Its barrier is that top above the whole molecule's bound state, as it's given. No barrier was searched between that state and the gas or a path's start, so the desorption barrier is taken as the binding's size. A reaction's values are those of the site where its path was followed, and its product may lie lower at another. A table of the fastest reaction's rates takes each method's own fastest at each temperature. But on a layer each reaction's way in from the gas was followed too, and gives the top where it's the harder step. A layer's loss counts from the intact layer, with any co-reactant apart. It's that of one of the better-held molecules, so a weaker one may go sooner, and the last ones later. A method that has no value for it is given r²SCAN+rVV10's in the fates. Those and the uptakes are a freshly dosed layer's, before any co-reactant. A star marks what is bound to the surface, and ·H a molecule or ligand that has taken up a hydrogen.", "rates": {"about": "Rates are by transition-state theory, from each named method's energies on r²SCAN+rVV10's structures, with a value for each temperature. The spread is the range of the methods' logarithms. rev-vdW-DF2 and optB88-vdW are close kin, so their agreement shows little. Gases are ideal, with their translation, rigid rotation, symmetry number and spin. Calculated vibrations are r²SCAN+rVV10's harmonic ones, of the whole molecule and of the surface's light atoms that it engages. A small imaginary one counts as real, and any under 50 cm⁻¹ is raised to that. Estimated vibrations come from a rule of ours, which turns a gas's rigid motions into soft vibrations and is fitted to calculated ones, so their prefactors are only typical ones. On 919 calculated states, most of them outside that fit, it misses the free energy's thermal part by 12% on average (about 13-fold in a rate at 280 °C), and by far more with bulky ligands, so it's shifted to match a like calculated state where there is one. For a bulky precursor that is bonded or reacting on an insulator's layer, that shift instead comes from fits of ours to how tightly its structure is held, made on about 4,000 calculated states. With each face left out in turn, they miss those states' thermal part by 5% on average (about threefold in a rate at 250 °C). They're less sure in the most crowded states, and at a top that is no saddle. On a conductor's layer the same fits are used, and are less sure, since they were made on insulators. They're corrected there by half of their mean miss on the clean face, for that precursor or else for others. Every site is taken to cover 0.2 nm², to match the calculated one, to ignore its neighbours and to trap each molecule that strikes it while it's empty. Desorption follows from that by detailed balance. “At once” marks a constant over kT/h, about 10¹³ s⁻¹, where this theory fails and no spread is given. A reaction's rate is how fast an unreacted site is converted for good, if that were its only reaction. A product can fall back until its by-product leaves, or until a further step uses it up, which is assumed to take a second. Only the time that a site spends unreacted is counted, so a rate can exceed that step's. A layer's group that leaves as a molecule counts as lost only once it's in the gas. An H atom that splits off an arriving molecule on a metal is assumed not to return. The rate includes the wait for a molecule, so it can't exceed the collisions, and methods that all reach that limit may still differ on the barrier. Tunnelling, other conformers and a weakly bound molecule's free gliding are left out, so the spread isn't the whole error. These are single steps on an ideal face, and not rates of growth.", "celsius": [150, 250, 350], "pressures_Pa": {"precursor": 10, "inhibitor": 100, "co-reactant": 100}}, "surfaces": {"Ru(0001)": {"is": "bare Ru(0001)", "work_function_eV": {"r²SCAN+rVV10": 5.15}}, "Si₃N₄": {"is": "amorphous Si₃N₄ with 4.3 NH₂ and 4.3 NH per nm²", "note": "This is one patch of 1.2 nm² of one glass, whose sites differ from each other and from other patches'. Its top has tetrahedra that share an edge, which may be unusually reactive.", "slab's_band_edges_from_the_vacuum_eV": {"r²SCAN+rVV10": {"highest_filled": -4.53, "lowest_empty": -0.76}, "HSE06-D3(BJ)": {"highest_filled": -5.15, "lowest_empty": -0.75}}}}, "precursor_on_the_clean_surfaces": {"Ru(0001)": {"cell": "1.01 nm², 64 atoms before the gas, 3×3 k-points and 510 eV", "doubts": ["Some of these results are doubtful; see the notes after them."], "whole_molecule": {"held_by": "3 bonds between its Ru and the face's Ru and 5 bonds between its C and the face's Ru", "shortest_distances_Å": {"its Ru to the face's Ru": 2.56, "its C to the face's Ru": 2.14}, "its_most_stretched_bond": "Ru–C, by 114%", "bader_charge_of_the_bound_molecule_e": -0.38, "binding_energy_eV": {"r²SCAN+rVV10": -3.15, "rev-vdW-DF2": -2.7, "optB88-vdW": -2.62, "spread": "0.53 eV (17%)"}, "vibrations": "calculated", "desorption": {"log10_prefactor_per_second_at_250_C": 18.1, "log10_rate_constant_per_second": {"r²SCAN+rVV10": [-20.3, -13.0, -8.0], "rev-vdW-DF2": [-15.0, -8.6, -4.3], "optB88-vdW": [-14.0, -7.9, -3.7], "spread": [6.3, 5.1, 4.3]}}}, "fastest_reaction_by_r²SCAN+rVV10_at_250_C": {"equation": "Ru(EtCp)₂ → C₁₄H₁₇Ru* + H*, by C–H scission", "doubts": ["Its top is the highest structure on the lowest way through all that DFT's search calculated, and may be no true saddle.", "Some of these results are doubtful; see the notes after them."], "sort": "scission of one of its C–H bonds", "lengths_at_its_top_Å": {"C–H, parting": 1.44}, "bader_charge_of_the_gas's_atoms_at_its_end_e": -0.59, "barrier_eV": {"r²SCAN+rVV10": 0.21, "rev-vdW-DF2": 0.18, "optB88-vdW": 0.22, "spread": "0.04 eV (19%)"}, "reaction_energy_eV": {"r²SCAN+rVV10": -3.94, "rev-vdW-DF2": -3.44, "optB88-vdW": -3.31, "spread": "0.63 eV (16%)"}, "vibrations": "calculated", "log10_prefactor_per_second_at_250_C": 13.0, "notes_on_the_results": {"doubts": ["An approximate top stands in for its transition state, so its rate is rough.", "On its path the molecule comes near its periodic image, so the values include that contact."]}}, "log10_rate_of_the_fastest_reaction_per_site_per_second": {"r²SCAN+rVV10": [4.2, 4.1, 4.1], "rev-vdW-DF2": [4.2, 4.1, 4.1], "optB88-vdW": [4.2, 4.1, 4.1], "spread": [0.0, 0.0, 0.0]}, "other_reactions": [{"equation": "Ru(EtCp)₂ → Ru(EtCp)* + EtCp*", "no_result": "DFT followed it, but its top, its product or its rate was unsound, so its values are left out. As calculated it wasn't clearly faster than those that are given, though it might be."}], "notes_on_the_results": {"doubts": ["The bound molecule comes within 2.3 Å of its periodic image, so its energy includes that contact.", "The bound molecule has a bond far longer than in the gas (Ru–C, by 114%), so it's only loosely called whole. Its binding, and the barriers that count from it, are those of a molecule that has already opened or partly come apart."]}}, "Si₃N₄": {"cell": "1.16 nm², 105 atoms before the gas, 1×1 k-points and 510 eV", "doubts": ["Some of these results are doubtful; see the notes after them."], "whole_molecule": {"held_by": "no bond or hydrogen bond, going by distances", "shortest_distances_Å": {"its H to the face's Si": 2.65}, "bader_charge_of_the_bound_molecule_e": -0.01, "binding_energy_eV": {"r²SCAN+rVV10": -0.91, "rev-vdW-DF2": -0.8, "optB88-vdW": -1.08, "HSE06-D3(BJ)": -1.05, "ωB97M-V": -1.04, "spread": "0.28 eV (31%)"}, "vibrations": "calculated", "desorption": {"log10_prefactor_per_second_at_250_C": 17.6, "log10_rate_constant_per_second": {"r²SCAN+rVV10": [8.0, 9.8, 11.0], "rev-vdW-DF2": [9.3, 10.9, 12.0], "optB88-vdW": [6.0, 8.2, 9.7], "HSE06-D3(BJ)": [6.3, 8.5, 9.9], "ωB97M-V": [6.5, 8.6, 10.0], "spread": [3.3, 2.7, 2.3]}}}, "fastest_reaction_by_r²SCAN+rVV10_at_250_C": {"equation": "N–H* + Ru(EtCp)₂ → N–Ru(EtCp)* + EtCpH", "doubts": ["Some of these results are doubtful; see the notes after them."], "sort": "exchange of its EtCp with the face's N–H", "lengths_at_its_top_Å": {"N–H, parting": 1.43, "H–C, forming": 1.29, "Ru–N, forming": 2.11}, "barrier_eV": {"r²SCAN+rVV10": 2.53, "rev-vdW-DF2": 2.42, "optB88-vdW": 2.37, "HSE06-D3(BJ)": 2.73, "ωB97M-V": 3.03, "spread": "0.66 eV (26%)"}, "reaction_energy_with_the_by_product_in_the_gas_eV": {"r²SCAN+rVV10": 1.74, "rev-vdW-DF2": 1.67, "optB88-vdW": 1.47, "HSE06-D3(BJ)": 1.69, "ωB97M-V": 1.82, "spread": "0.35 eV (20%)"}, "desorption_barrier_of_the_by_product_eV": {"r²SCAN+rVV10": 0.66, "rev-vdW-DF2": 0.56, "optB88-vdW": 0.74, "HSE06-D3(BJ)": 0.54, "ωB97M-V": 0.48, "spread": "0.26 eV (39%)"}, "vibrations": "calculated", "log10_prefactor_per_second_at_250_C": 12.3, "notes_on_the_results": {"doubts": ["A stretch of its way has no located saddle, and a higher one may lie there.", "A path with a saddle 0.18 eV lower was passed over, for its poorer product or its other stages."]}}, "log10_rate_of_the_fastest_reaction_per_site_per_second": {"r²SCAN+rVV10": [-20.0, -16.4, -14.0], "rev-vdW-DF2": [-20.1, -16.5, -14.1], "optB88-vdW": [-16.2, -13.4, -11.4], "HSE06-D3(BJ)": [-20.8, -17.1, -14.5], "ωB97M-V": [-24.4, -20.1, -17.0], "spread": [8.2, 6.7, 5.6]}, "notes_on_the_results": {"doubts": ["The bound molecule comes within 2.7 Å of its periodic image, so its energy includes that contact."]}}}, "inhibitor_on_the_clean_surfaces": {"Ru(0001)": {"cell": "1.01 nm², 64 atoms before the gas, 3×3 k-points and 540 eV", "whole_molecule": {"held_by": "2 bonds between its O and the face's Ru", "shortest_distances_Å": {"its O to the face's Ru": 2.26}, "bader_charge_of_the_bound_molecule_e": -0.05, "binding_energy_eV": {"r²SCAN+rVV10": -1.86, "rev-vdW-DF2": -1.43, "optB88-vdW": -1.58, "spread": "0.43 eV (23%)"}, "vibrations": "calculated", "desorption": {"log10_prefactor_per_second_at_250_C": 20.2, "log10_rate_constant_per_second": {"r²SCAN+rVV10": [-1.2, 2.9, 5.6], "rev-vdW-DF2": [3.9, 7.0, 9.1], "optB88-vdW": [2.1, 5.6, 7.9], "spread": [5.1, 4.1, 3.5]}}}, "fastest_reaction_by_r²SCAN+rVV10_at_250_C": {"equation": "Si(nPr)(OMe)₃ → C₆H₁₅O₃Si* + H*, by C–H scission", "doubts": ["Some of these results are doubtful; see the notes after them."], "sort": "scission of one of its C–H bonds", "lengths_at_its_top_Å": {"C–H, parting": 1.5}, "bader_charge_of_the_gas's_atoms_at_its_end_e": -0.64, "barrier_eV": {"r²SCAN+rVV10": 0.45, "rev-vdW-DF2": 0.5, "optB88-vdW": 0.65, "spread": "0.20 eV (44%)"}, "top_eV": {"r²SCAN+rVV10": -1.41, "rev-vdW-DF2": -0.93, "optB88-vdW": -0.93, "spread": "0.48 eV (34%)"}, "reaction_energy_eV": {"r²SCAN+rVV10": -2.33, "rev-vdW-DF2": -1.81, "optB88-vdW": -1.79, "spread": "0.54 eV (23%)"}, "vibrations": "calculated and estimated", "log10_prefactor_per_second_at_250_C": 11.0, "notes_on_the_results": {"doubts": ["By r²SCAN+rVV10 at 250 °C its H could return within a second, so its rate holds only if that H is carried off.", "Its reaction energy is that of a lower form of the product, to which no way was calculated."]}}, "log10_rate_of_the_fastest_reaction_per_site_per_second": {"r²SCAN+rVV10": [5.3, 5.3, 5.2], "rev-vdW-DF2": [5.3, 5.1, 4.0], "optB88-vdW": [4.6, 5.0, 4.0], "spread": [0.7, 0.3, 1.2]}, "other_reactions": [{"equation": "Si(nPr)(OMe)₃ → Si(nPr)(OMe)₂* + OMe*", "doubts": ["Some of these results are doubtful; see the notes after them."], "r²SCAN+rVV10": {"top_eV": -1.73, "reaction_energy_eV": -2.34}, "notes_on_the_results": {"doubts": ["At 250 °C its product mostly falls back.", "Its reaction energy is that of a lower form of the product, to which no way was calculated."]}}]}, "Si₃N₄": {"cell": "1.16 nm², 105 atoms before the gas, 1×1 k-points and 540 eV", "whole_molecule": {"held_by": "3 hydrogen bonds between its O and the face's H", "shortest_distances_Å": {"its O to the face's H": 2.13}, "bader_charge_of_the_bound_molecule_e": -0.01, "binding_energy_eV": {"r²SCAN+rVV10": -0.92, "rev-vdW-DF2": -0.81, "optB88-vdW": -1.1, "HSE06-D3(BJ)": -0.98, "ωB97M-V": -1.02, "spread": "0.29 eV (32%)"}, "vibrations": "calculated", "desorption": {"log10_prefactor_per_second_at_250_C": 19.6, "log10_rate_constant_per_second": {"r²SCAN+rVV10": [10.0, 11.8, 13.1], "rev-vdW-DF2": [11.3, 12.9, "at once"], "optB88-vdW": [7.8, 10.1, 11.6], "HSE06-D3(BJ)": [9.3, 11.3, 12.6], "ωB97M-V": [8.8, 10.9, 12.3], "spread": [3.5, 2.8, null]}}}, "fastest_reaction_by_r²SCAN+rVV10_at_250_C": {"equation": "N–H* + Si(nPr)(OMe)₃ → N–Si(nPr)(OMe)₂* + MeOH", "sort": "exchange of its OMe with the face's N–H", "lengths_at_its_top_Å": {"N–H, parting": 1.06, "Si–O, parting": 2.54, "H–O, forming": 1.56, "Si–N, forming": 1.83}, "barrier_eV": {"r²SCAN+rVV10": 1.37, "rev-vdW-DF2": 1.28, "optB88-vdW": 1.34, "HSE06-D3(BJ)": 1.37, "ωB97M-V": 1.48, "spread": "0.20 eV (15%)"}, "top_eV": {"r²SCAN+rVV10": 0.45, "rev-vdW-DF2": 0.47, "optB88-vdW": 0.24, "HSE06-D3(BJ)": 0.4, "ωB97M-V": 0.47, "spread": "0.23 eV (51%)"}, "reaction_energy_with_the_by_product_in_the_gas_eV": {"r²SCAN+rVV10": -0.14, "rev-vdW-DF2": -0.08, "optB88-vdW": -0.25, "HSE06-D3(BJ)": -0.33, "ωB97M-V": -0.2, "spread": "0.25 eV (179%)"}, "desorption_barrier_of_the_by_product_eV": {"r²SCAN+rVV10": 0.53, "rev-vdW-DF2": 0.48, "optB88-vdW": 0.59, "HSE06-D3(BJ)": 0.5, "ωB97M-V": 0.55, "spread": "0.11 eV (21%)"}, "vibrations": "calculated", "log10_prefactor_per_second_at_250_C": 10.9}, "log10_rate_of_the_fastest_reaction_per_site_per_second": {"r²SCAN+rVV10": [-9.3, -8.2, -7.5], "rev-vdW-DF2": [-9.6, -8.5, -7.7], "optB88-vdW": [-6.8, -6.2, -5.8], "HSE06-D3(BJ)": [-8.7, -7.7, -7.0], "ωB97M-V": [-9.5, -8.4, -7.6], "spread": [2.8, 2.3, 1.9]}}}, "inhibitor_layers": {"Ru(0001)": {"form": "a layer of SiC₆H₁₅O₃ from Si(nPr)(OMe)₃, held by C–Ru and O–Ru bonds (Si(nPr)(OMe)₃ → SiC₆H₁₅O₃* + ½ H₂)", "molecules_in_the_cell": 3, "molecules_per_nm2": 1.9, "height_Å": 6.3, "bonds_to_the_face": {"C–Ru": {"for_each_molecule": 1.0, "mean_Å": 2.18}, "O–Ru": {"for_each_molecule": 2.0, "mean_Å": 2.29}}, "share_of_the_face_hidden_from_above": 0.91, "widest_opening_from_above_Å": 1.5, "widest_opening_with_one_missing_Å": 5.5, "energy_of_adding_the_first_eV": {"r²SCAN+rVV10": -1.76, "rev-vdW-DF2": -1.34, "optB88-vdW": -1.39, "spread": "0.42 eV (24%)"}, "loss_by_heat": {"equation": "C₆H₁₅O₃Si* → C₆H₁₄O₃Si + H*", "doubts": ["Some of these results are doubtful; see the notes after them."], "top_eV": {"r²SCAN+rVV10": 0.68, "rev-vdW-DF2": 0.66, "optB88-vdW": 0.75, "spread": "0.09 eV (13%)"}, "note": "In r²SCAN+rVV10 its top is crossed far faster than this, and the rate is set by the escape of what leaves.", "reaction_energy_with_the_by_product_adsorbed_eV": {"r²SCAN+rVV10": -0.1, "rev-vdW-DF2": -0.06, "optB88-vdW": 0.03, "spread": "0.13 eV (130%)"}, "reaction_energy_with_the_by_product_in_the_gas_eV": {"r²SCAN+rVV10": 2.07, "rev-vdW-DF2": 1.68, "optB88-vdW": 1.92, "spread": "0.39 eV (19%)"}, "vibrations": "calculated", "log10_rate_per_molecule_per_second": {"r²SCAN+rVV10": [-3.8, 1.1, 4.4], "rev-vdW-DF2": [1.3, 5.2, 7.8], "optB88-vdW": [-0.5, 3.7, 6.5], "spread": [5.1, 4.1, 3.4]}, "notes_on_the_results": {"doubts": ["The layer is crowded, in that its weakest molecule gains 0.7 eV less than a lone one in r²SCAN+rVV10. Any one molecule's loss can relieve that, so a fast loss may only thin the layer.", "Its molecules also rest on the face by a fully bonded N, O or S. Scissions at that atom weren't searched, so the layer may go far sooner than this."]}}}, "Si₃N₄": {"no_layer": "No layer was built, since by r²SCAN+rVV10 the whole molecule leaves within a second even at 100 °C, and no reaction that was found would leave a lasting product within an hour at 1 kPa and up to 400 °C."}}, "precursor_on_a_full_layer": {"Ru(0001)": {"note": "These take the layer as given, though r²SCAN+rVV10 doesn't show it to stay at 250 or 350 °C.", "cell": "1.57 nm², with 175 atoms in the slab and its layer, 2×2 k-points and a cutoff of 540 eV", "not_searched": ["The clean face's reaction Ru(EtCp)₂ → Ru(EtCp)* + EtCp* wasn't searched here."], "whole_molecule": {"held_by": "no bond or hydrogen bond, going by distances", "shortest_distances_Å": {"its H to an inhibitor's O": 2.28}, "height_of_its_Ru_above_the_undisturbed_layer's_highest_heavy_atom_Å": 2.0, "bader_charge_of_the_bound_molecule_e": 0.0, "binding_energy_eV": {"r²SCAN+rVV10": -0.86, "rev-vdW-DF2": -0.75, "optB88-vdW": -1.08, "spread": "0.33 eV (38%)"}, "vibrations": "estimated", "desorption": {"log10_prefactor_per_second_at_250_C": 18.2, "log10_rate_constant_per_second": {"r²SCAN+rVV10": [9.4, 11.1, 12.2], "rev-vdW-DF2": [10.6, 12.1, 13.1], "optB88-vdW": [6.7, 8.9, 10.4], "spread": [3.9, 3.2, 2.7]}}}, "fastest_reaction_by_r²SCAN+rVV10_at_250_C": {"equation": "Ru(EtCp)₂ → C₁₄H₁₇Ru* + H*, by C–H scission", "doubts": ["Some of these results are doubtful; see the notes after them."], "sort": "scission of one of its C–H bonds", "lengths_at_its_top_Å": {"C–H, parting": 1.52}, "barrier_eV": {"r²SCAN+rVV10": 1.9, "rev-vdW-DF2": 2.12, "optB88-vdW": 2.35, "spread": "0.45 eV (24%)"}, "top_eV": {"r²SCAN+rVV10": 1.05, "rev-vdW-DF2": 1.37, "optB88-vdW": 1.27, "spread": "0.32 eV (30%)"}, "reaction_energy_eV": {"r²SCAN+rVV10": -0.17, "rev-vdW-DF2": 0.21, "optB88-vdW": 0.04, "spread": "0.38 eV (224%)"}, "vibrations": "estimated", "log10_prefactor_per_second_at_250_C": 12.6, "notes_on_the_results": {"doubts": ["By r²SCAN+rVV10 at 250 °C its H could return within a second, so its rate holds only if that H is carried off.", "Its saddle wasn't followed down to the reactants and the products."]}}, "log10_rate_of_the_fastest_reaction_per_site_per_second": {"r²SCAN+rVV10": [-12.7, -10.6, -9.2], "rev-vdW-DF2": [-16.6, -13.8, -11.8], "optB88-vdW": [-15.4, -12.8, -11.0], "spread": [3.9, 3.2, 2.6]}, "other_reactions": [{"equation": "[C₆H₁₅O₃Si]* + Ru(EtCp)₂ → EtCp* + [C₆H₁₅O₃Si]Ru(EtCp)*, where the inhibitor's group is in square brackets", "doubts": ["Its way in between the inhibitors wasn't followed all the way from the gas, and may have a higher point."], "r²SCAN+rVV10": {"top_eV": 3.05, "reaction_energy_eV": 2.03}, "notes_on_the_results": {"doubts": ["At 250 °C its product mostly falls back."]}}]}}, "precursor_on_a_layer_with_one_molecule_missing": {"Ru(0001)": {"note": "These take the layer as given, though r²SCAN+rVV10 doesn't show it to stay at 250 or 350 °C.", "cell": "1.57 nm², with 150 atoms in the slab and its layer, 2×2 k-points and a cutoff of 540 eV", "not_searched": ["No further reaction was searched, since in the learned potential the precursor reacts freely with the face itself."], "whole_molecule": {"held_by": "bonding of its Ru to the face's Ru, bonding of its H to the face's Ru and bonding of its C to the face's Ru", "shortest_distances_Å": {"its Ru to the face's Ru": 2.51}, "height_of_its_Ru_above_the_undisturbed_layer's_highest_heavy_atom_Å": -3.2, "bader_charge_of_the_bound_molecule_e": -0.33, "binding_energy_eV": {"r²SCAN+rVV10": -1.17, "rev-vdW-DF2": -0.83, "optB88-vdW": -1.13, "spread": "0.34 eV (29%)"}, "vibrations": "estimated", "desorption": {"log10_prefactor_per_second_at_250_C": 18.3, "log10_rate_constant_per_second": {"r²SCAN+rVV10": [3.7, 6.5, 8.4], "rev-vdW-DF2": [7.7, 9.7, 11.1], "optB88-vdW": [4.2, 6.9, 8.7], "spread": [4.0, 3.2, 2.7]}}}, "fastest_reaction_by_r²SCAN+rVV10_at_250_C": {"equation": "Ru(EtCp)₂ → C₁₄H₁₇Ru* + H*, by C–H scission", "sort": "scission of one of its C–H bonds", "lengths_at_its_top_Å": {"C–H, parting": 1.37}, "barrier_eV": {"r²SCAN+rVV10": 0.0, "rev-vdW-DF2": 0.01, "optB88-vdW": 0.03, "spread": "0.03 eV"}, "top_eV": {"r²SCAN+rVV10": -1.17, "rev-vdW-DF2": -0.83, "optB88-vdW": -1.1, "spread": "0.34 eV (29%)"}, "reaction_energy_eV": {"r²SCAN+rVV10": -1.94, "rev-vdW-DF2": -1.52, "optB88-vdW": -1.8, "spread": "0.42 eV (22%)"}, "vibrations": "estimated"}, "log10_rate_of_the_fastest_reaction_per_site_per_second": {"r²SCAN+rVV10": [4.2, 4.1, 4.1], "rev-vdW-DF2": [4.2, 4.1, 4.1], "optB88-vdW": [4.2, 4.1, 4.1], "spread": [0.0, 0.0, 0.0]}}}, "comparison": {"about": "These are calculated steps on ideal slabs, and no forecast of whether or where a film grows, even where the methods agree. A rule that we built on such steps called 22 of 50 published cases of selective deposition rightly (44%), where always saying “no selectivity” gets 25. What follows comes from the same states as the rates above. The precursor's uptake is how often an empty site gains it for at least a second. Where the bound molecule stays that long, every collision is assumed to count, less any that a calculated saddle before that state turns back. Otherwise it's the collisions times the chance of its likeliest reaction that leaves its central atom there. It has a range where a product can fall back or carry that atom off, or where the whole molecule, if it ignored its neighbours, would fill most sites but leaves within a second, as the further step that uses that state up takes a second or no time. Where r²SCAN+rVV10 has a by-product leave within that second, its calculated exit is the further step, and gives no range. By our own criterion the inhibitor stays where a lone molecule takes the layer's form within 100 s at 100 Pa, and then can't return to the gas within a second. A form that loses an H to a metal, or an acidic one to a bare metallic nitride's N or a metal's adsorbed O (whose hop to the metal is assumed), stays instead unless it's over 0.2 eV uphill in free energy, with that H adsorbed or gone as H₂ at 0.1 Pa, and always where we lack the H's energy. The layer is then taken to be complete, unless heat removes one of its molecules, or takes one over the top of a scission on a metal (other than a β hydrogen's), within a second, which may only thin it, and the precursor then has no rate. Nor has it where a form that wouldn't last crosses such a top, or loses one of two fragments other than H, sooner than it returns to the gas. Otherwise, where no form stays the surface is taken to be clean, though a few molecules may still break there, and where only another form does, whose layer wasn't calculated, the precursor has no rate. A layer is full by our own cut-off on what a further molecule gains, and a missing molecule's site is as it was before the inhibitor came. Further bonds, cross-links and reactions of a molecule's leftover ligands are left out, and only a few sorts of loss were searched. A form that has given off a by-product is assumed not to return, though on a hydroxylated oxide it might, by taking a neighbouring OH's proton.", "the_inhibitor's_fate": {"Ru(0001)": {"note": "These leave out a possible way of decomposing, which wasn't searched.", "r²SCAN+rVV10": ["stays but loses a further H", "thins or decomposes", "thins or decomposes"], "rev-vdW-DF2": ["thins or decomposes", "thins or decomposes", "thins or decomposes"], "optB88-vdW": ["stays but loses a further H", "thins or decomposes", "thins or decomposes"]}, "Si₃N₄": {"r²SCAN+rVV10": ["reacts too slowly to stay", "reacts too slowly to stay", "reacts too slowly to stay"], "rev-vdW-DF2": ["reacts too slowly to stay", "reacts too slowly to stay", "reacts too slowly to stay"], "optB88-vdW": ["reacts too slowly to stay", "reacts too slowly to stay", "reacts too slowly to stay"], "HSE06-D3(BJ)": ["reacts too slowly to stay", "reacts too slowly to stay", "reacts too slowly to stay"], "ωB97M-V": ["reacts too slowly to stay", "reacts too slowly to stay", "reacts too slowly to stay"]}}, "log10_of_the_precursor's_uptake_on_Ru(0001)_over_that_on_Si₃N₄": {"without the inhibitor": {"r²SCAN+rVV10": [24.2, 20.6, 18.1], "rev-vdW-DF2": [24.3, 20.7, 18.2], "optB88-vdW": [20.4, 17.5, 15.5], "spread": [3.9, 3.2, 2.7]}}, "at_250_C": {"the inhibitor": "By r²SCAN+rVV10, on Ru(0001) the inhibitor thins or decomposes, and on Si₃N₄ it reacts too slowly to stay. On Ru(0001) heat removes a better-held molecule of the layer in about 10^-1 s (C₆H₁₅O₃Si* → C₆H₁₄O₃Si + H*, +2.1 eV), which may only thin it, as it's crowded. What that leaves can differ from the calculated gap.", "without the inhibitor": "By r²SCAN+rVV10, on Ru(0001) the precursor binds by 3.2 eV and stays, and is assumed to be taken up at every collision, which is an upper limit, as any barrier on its way in is left out. On Ru(0001) its bound state already has a bond far longer than in the gas, and so is partly reacted. On Si₃N₄ the precursor is taken up by reacting (N–H* + Ru(EtCp)₂ → N–Ru(EtCp)* + EtCpH), at under 10^-10 s⁻¹. On Si₃N₄ part of that reaction's way has no calculated top, so the rate may be too high. On Si₃N₄ that reaction may have an easier way than the one that is given, so the rate may be too low. Its calculated uptake is at least tenfold faster on Ru(0001) by all 3 methods."}}, "run_times": {"about": "Measured hours of all the calculations that this pair draws on, most of which other records share. A card is a GPU.", "programs": ["dft", "dft", "PET-MAD-S 1.6.0", "dft-python", "simple-dftd3 1.7"], "r²SCAN+rVV10": {"core_hours": 2321.22, "card_hours": 1.92}, "rev-vdW-DF2": {"core_hours": 249.85}, "optB88-vdW": {"core_hours": 261.94}, "HSE06-D3(BJ)": {"core_hours": 0.1, "card_hours": 0.06}, "ωB97M-V": {"core_hours": 0.28, "card_hours": 0.1}, "searches, and other runs": {"core_hours": 490.79, "card_hours": 0.21}}}